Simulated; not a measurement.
{"formula": "Y3Ga5O12", "space_group": "Ia-3d", "property": "relaxed structure and formation energy", "method": {"name": "r²SCAN", "program": "dft", "known_error": "On oxides and halides in our tests, it missed measured formation enthalpies by 0.07 eV per atom and volumes by 1% on average. Its competing phases and elements may have used one too. Put on one zero, their energies agreed within 0.13 meV per atom in nine of ten, but about one magnetic run in fifty ended in another state."}, "notes": ["A learned potential took the relaxation's first steps, and DFT finished it. No distortion of lower symmetry was looked for, except any that an order of spins or orbitals brings, so the crystal may be unstable against one.", "The hull is built from a list of measured and predicted phases of these elements, in the same method. Most of those were relaxed by a learned potential and then loosely by DFT, which in a few left the potential's cell as it was.", "In our tests the cohesive energies of 22 transition metals missed by 0.4 eV per atom on average, and a compound carries its elements' errors in proportion.", "A label such as Ga1 counts that element's sites, in the structure's order.", "The formation energy is relative to hcp Y (ferromagnetic in r²SCAN, unlike the real metal; the moments lower that metal by about 40 meV per Y atom), α-Ga and O₂ molecules.", "Our list of phases has no other structure of this formula, so none was compared.", "The gap in r²SCAN is typically 20 to 30% too narrow, by our tests."], "values": {"formation_energy_eV_per_atom": -2.82, "energy_above_hull_meV_per_atom": 0, "cohesive_energy_eV_per_atom": 5.85, "band_gap_eV": 4.27, "gap_is_direct": true, "least_direct_gap_eV": 4.27, "density_g_per_cm3": 5.79, "volume_Å3_per_atom": 11.58, "magnetic_order": "none", "dimensions_of_bonding": 3, "is_polar": false, "nearest_neighbours_Å": {"Ga–O": 1.84, "Y–O": 2.34}, "neighbours": {"Y": "8 O (4 at 2.34 and 4 at 2.44 Å)", "Ga1": "6 O at 1.99 Å [GaO₆ octahedron, angles 84 to 96°]", "Ga2": "4 O at 1.84 Å [GaO₄ tetrahedron, angles 99 to 115°]", "O": "2 Ga at 1.84 and 1.99 Å (127° apart) and 2 Y at 2.34 and 2.44 Å"}, "shortest_distances_of_other_pairs_Å": {"Y–Ga": 3.07, "Ga–Ga": 3.43, "Y–Y": 3.76}, "lowest_mixture_of_other_formulas": [{"formula": "YGaO3", "space_group": "Pnma", "share_of_atoms": 0.75, "formation_energy_eV_per_atom": -3.0, "structure_is_by_analogy": true}, {"formula": "Ga2O3", "space_group": "C2/m", "share_of_atoms": 0.25, "formation_energy_eV_per_atom": -2.087, "structure_is_from": "the Materials Project"}], "energy_above_that_mixture_meV_per_atom": -49}, "measured": ["Measured at an unlisted temperature: a = 12.273 Å (Nakatsuka et al., Acta Crystallographica B, 1995; COD 2101373). The relaxed volume is 0.2% larger. In the measured cell, the relaxed fractional coordinates put every atom within 0.02 Å of its measured place.", "The measured thermal conductivity of the lattice is 9 W/(m K) (quoted by Santonocito et al., Scientific Reports, 2024).", "The measured refractive index is 1.916, for light of 1,086.7 nm, by minimum deviation, on a single crystal (Holton et al., AFML-TR-74-126, 1974).", "The measured lowest 4f–5d absorption of dilute Ce³⁺ in this crystal is 2.9 eV (assessed by Dorenbos, Journal of Materials Chemistry C, 2023).", "Measured: band gap 6.6 eV (garnet, 298 K).", "Measured: density 5.799 g/cm³ (garnet).", "Measured: density 5.79 g/cm³ (garnet, single crystal, 298 K).", "Measured: density 5.79 g/cm³ (single crystal).", "Measured: optical gap 5.5 eV (295 K, absorption onset).", "Measured: volume 11.55 Å³/atom (diffraction)."], "structure": {"cell": {"a": 12.282}, "sites": [["Y", "24c", 0.125, 0, 0.25], ["Ga", "16a", 0, 0, 0], ["Ga", "24d", 0.375, 0, 0.25], ["O", "96h", 0.0276, 0.0552, 0.6499]], "relaxed_in": "r²SCAN", "before_relaxation": {"source": "a measured one from the Crystallography Open Database", "space_group": "Ia-3d", "cell": {"a": 12.273}, "sites": [["Y", "24c", 0.125, 0, 0.25], ["Ga", "16a", 0, 0, 0], ["Ga", "24d", 0.375, 0, 0.25], ["O", "96h", 0.0274, 0.0546, 0.6493]]}}, "notes_on_the_results": {"notes": ["Through its 8 O, Y shares edges with 4 Y and 6 Ga, and corners with 4 Ga. Through its 6 O, Ga1 shares edges with 6 Y, and corners with 6 Ga (Ga–O–Ga 127°). Through its 4 O, Ga2 shares edges with 2 Y, and corners with 4 Y and 4 Ga (Ga–O–Ga 127°).", "The relaxed crystal is itself among the listed phases, one from the Materials Project, and the Materials Project or the COD lists a sample in its space group.", "No moments survive from a start with parallel spins.", "The band gap is direct, at Γ."]}, "run_times": {"relaxation_and_ground_state": ["The learned potential PET-MAD, first guess at the structure, which DFT may not use (80 atoms): 13 s on 4 vCPUs (AMD EPYC).", "r²SCAN single point, 2 runs (80 atoms): 41 s (3×3×3 k-mesh, spin-polarised) and 2.2 min (4×4×4 k-mesh) on 4 vCPUs (Intel Xeon).", "r²SCAN relaxation (80 atoms, 3×3×3 k-mesh, 4 steps): 74 s on 4 vCPUs (Intel Xeon Platinum 8488C).", "r²SCAN single point with band energies, 2 runs (80 atoms, 3×3×3 k-mesh): 3 s (bands at 8 k-points) and 3 s (bands at 2 k-points) on one H100 GPU.", "Together these used 17 vCPU-minutes and 6 s of an H100."]}}